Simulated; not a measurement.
{"formula": "C8H10N14O4", "space_group": "P-1", "property": "electric field gradients and quadrupole couplings", "method": {"name": "r²SCAN+rVV10", "program": "dft", "known_error": "In our tests on 74 crystals, 83 quadrupole couplings of various elements lay typically 10% from the measured ones, and within 25% four times in five, though small ones can be far off."}, "notes": ["The gradients are for atoms at rest. Vzz is the tensor's principal value of largest size. A coupling is the size of eQVzz/h, for the isotope's tabulated quadrupole moment Q (Stone, IAEA, INDC(NDS)-0833, 2021). A site's number counts its element's sites in the structure's order.", "Our tests had no ²H, and no ¹⁴N in a molecule. Where water or a CH₃, NH₃ or NH₄ group turns, a measured coupling is an average, and can be far smaller.", "The remaining notes are on the crystal's structure and ground state.", "In a crystal of molecules, the gap in r²SCAN+rVV10 was typically 35 to 45% narrower than by G₀W₀ in our tests."], "caution": "Some of these results are doubtful; see the notes after them.", "values": {"sites": {"C1": {"Vzz_1e21_V_per_m2": -2.66, "asymmetry": 0.21}, "C2": {"Vzz_1e21_V_per_m2": -1.67, "asymmetry": 0.23}, "C3": {"Vzz_1e21_V_per_m2": 1.91, "asymmetry": 0.44}, "C4": {"Vzz_1e21_V_per_m2": -2.67, "asymmetry": 0.17}, "H1": {"Vzz_1e21_V_per_m2": 3.44, "asymmetry": 0.17, "isotope": "2H", "quadrupole_coupling_size_MHz": 0.238, "highest_NQR_line_MHz": 0.189}, "H2": {"Vzz_1e21_V_per_m2": 2.53, "asymmetry": 0.09, "isotope": "2H", "quadrupole_coupling_size_MHz": 0.174, "highest_NQR_line_MHz": 0.135}, "H3": {"Vzz_1e21_V_per_m2": 1.41, "asymmetry": 0.31, "isotope": "2H", "quadrupole_coupling_size_MHz": 0.098, "highest_NQR_line_MHz": 0.081}, "H4": {"Vzz_1e21_V_per_m2": 3.28, "asymmetry": 0.17, "isotope": "2H", "quadrupole_coupling_size_MHz": 0.226, "highest_NQR_line_MHz": 0.18}, "H5": {"Vzz_1e21_V_per_m2": 2.81, "asymmetry": 0.09, "isotope": "2H", "quadrupole_coupling_size_MHz": 0.194, "highest_NQR_line_MHz": 0.15}, "O1": {"Vzz_1e21_V_per_m2": -21.7, "asymmetry": 0.75, "isotope": "17O", "quadrupole_coupling_size_MHz": 13.4, "highest_NQR_line_MHz": 3.71}, "O2": {"Vzz_1e21_V_per_m2": -21.9, "asymmetry": 0.73, "isotope": "17O", "quadrupole_coupling_size_MHz": 13.5, "highest_NQR_line_MHz": 3.74}, "N1": {"Vzz_1e21_V_per_m2": -12.2, "asymmetry": 0.9, "Vzz_axis": "at 61° to the line to its nearest atom, an H", "isotope": "14N", "quadrupole_coupling_size_MHz": 6.05, "highest_NQR_line_MHz": 5.9}, "N2": {"Vzz_1e21_V_per_m2": -6.38, "asymmetry": 0.74, "Vzz_axis": "at 89° to its shortest bond (to C)", "isotope": "14N", "quadrupole_coupling_size_MHz": 3.15, "highest_NQR_line_MHz": 2.95}, "N3": {"Vzz_1e21_V_per_m2": 6.45, "asymmetry": 0.43, "Vzz_axis": "at 80° to the line to its nearest atom, an H", "isotope": "14N", "quadrupole_coupling_size_MHz": 3.19, "highest_NQR_line_MHz": 2.74}, "N4": {"Vzz_1e21_V_per_m2": -7.18, "asymmetry": 0.8, "Vzz_axis": "at 40° to its shortest bond (to C)", "isotope": "14N", "quadrupole_coupling_size_MHz": 3.55, "highest_NQR_line_MHz": 3.37}, "N5": {"Vzz_1e21_V_per_m2": -9.21, "asymmetry": 0.53, "Vzz_axis": "at 41° to its shortest bond (to C)", "isotope": "14N", "quadrupole_coupling_size_MHz": 4.55, "highest_NQR_line_MHz": 4.01}, "N6": {"Vzz_1e21_V_per_m2": -8.89, "asymmetry": 0.54, "Vzz_axis": "at 39° to its shortest bond (to C)", "isotope": "14N", "quadrupole_coupling_size_MHz": 4.39, "highest_NQR_line_MHz": 3.89}, "N7": {"Vzz_1e21_V_per_m2": -1.77, "asymmetry": 0.39, "Vzz_axis": "at 61° to its shortest bond (to O)", "isotope": "14N", "quadrupole_coupling_size_MHz": 0.875, "highest_NQR_line_MHz": 0.743}}}, "structure": {"cell": {"a": 5.385, "b": 6.508, "c": 10.47, "alpha": 83.05, "beta": 77.88, "gamma": 72.41}, "sites": [["C", "2i", 0.0295, 0.2342, 0.0168], ["C", "2i", 0.0418, 0.9385, 0.5548], ["C", "2i", 0.3099, 0.8347, 0.5096], ["C", "2i", 0.3973, 0.2902, 0.9108], ["H", "2i", 0.0337, 0.5186, 0.2328], ["H", "2i", 0.1716, 0.7787, 0.9615], ["H", "2i", 0.1763, 0.1008, 0.2463], ["H", "2i", 0.1973, 0.2678, 0.7068], ["H", "2i", 0.456, 0.6725, 0.1684], ["O", "2i", 0.2776, 0.3877, 0.4747], ["O", "2i", 0.4092, 0.6563, 0.6983], ["N", "2i", 0.0442, 0.3188, 0.7824], ["N", "2i", 0.1541, 0.284, 0.8961], ["N", "2i", 0.1676, 0.0291, 0.345], ["N", "2i", 0.1879, 0.212, 0.1005], ["N", "2i", 0.3819, 0.8917, 0.3833], ["N", "2i", 0.4223, 0.2454, 0.0334], ["N", "2i", 0.4934, 0.6917, 0.5813]], "relaxed_in": "r²SCAN+rVV10", "starting_structure": "a measured one from the Crystallography Open Database"}, "ground_state": {"method": "r²SCAN+rVV10", "program": "dft", "energy_above_hull_meV_per_atom": 472, "magnetic_order": "none"}, "notes_on_the_results": {"notes": ["By Löwdin's projections, N1's p orbital along the axis of Vzz holds 1.78 electrons, and the two across it 1.16 each on average; N5's p orbital along the axis of Vzz holds 1.53 electrons, and the two across it 1.10 each on average; N6's p orbital along the axis of Vzz holds 1.54 electrons, and the two across it 1.12 each on average. These counts move charge from anions to cations, so they compare only between sites with like neighbours, and to about 0.03 electron. In our tests such counts followed large changes of a gradient, but not always those of about 10%.", "Where the asymmetry is near 1, Vzz's sign and axis say little."]}, "run_times": {"this_property": ["r²SCAN+rVV10 single point with electric field gradients (36 atoms, 126 k-points): 17 s on 16 vCPUs (AMD EPYC).", "r²SCAN+rVV10 single point (36 atoms, 126 k-points): 22 s on 16 vCPUs (AMD EPYC).", "Together these used 10 vCPU-minutes."]}}